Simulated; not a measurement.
{"formula": "ScMnRu2", "space_group": "P4/mmm", "property": "relaxed structure and formation energy", "method": {"name": "r²SCAN", "program": "dft", "known_error": "On magnetic metals in our tests, it missed measured formation enthalpies by 0.08 eV per atom and volumes by 2% on average. Its competing phases and elements may have used any of our builds. Put on one zero, their energies agreed within 0.13 meV per atom in nine of ten, but about one magnetic run in fifty ended in another state."}, "notes": ["A learned potential took the relaxation's first steps, and DFT finished it. No distortion of lower symmetry was looked for, except any that an order of spins or orbitals brings, so the crystal may be unstable against one.", "The hull is built from a list of measured and predicted phases of these elements, in the same method. Most of those were relaxed by a learned potential and then loosely by DFT, which in a few left the potential's cell as it was.", "In our tests the cohesive energies of 22 transition metals missed by 0.4 eV per atom on average, and a compound carries its elements' errors in proportion.", "The states at the Fermi level are averaged over about 0.1 eV.", "The formation energy is relative to hcp Sc (ferromagnetic in r²SCAN, unlike the real metal; the moments lower that metal by about 40 meV per Sc atom), antiferromagnetic δ-Mn (lower in r²SCAN than its usual form) and hcp Ru.", "r²SCAN can give a metal moments that are too large, or that the real one lacks, and can choose the wrong order."], "caution": "Some of these results are doubtful; see the notes after them.", "structure": {"cell": {"a": 4.341, "c": 3.139}, "sites": [["Sc", "1a", 0, 0, 0], ["Mn", "1c", 0.5, 0.5, 0], ["Ru", "2e", 0, 0.5, 0.5]], "relaxed_in": "r²SCAN", "before_relaxation": {"source": "a calculated one from the Alexandria database", "space_group": "P4/mmm", "cell": {"a": 4.35, "c": 3.144}, "sites": [["Sc", "1a", 0, 0, 0], ["Mn", "1c", 0.5, 0.5, 0], ["Ru", "2e", 0, 0.5, 0.5]]}}, "values": {"formation_energy_eV_per_atom": -0.327, "energy_above_hull_meV_per_atom": 19, "cohesive_energy_eV_per_atom": 5.29, "band_gap_eV": 0.0, "states_at_fermi_level_per_eV_per_atom": 0.69, "unenhanced_sommerfeld_coefficient_mJ_per_K2_per_mol_of_atoms": 1.62, "density_g_per_cm3": 8.48, "volume_Å3_per_atom": 14.78, "magnetic_order": "ferromagnetic", "kind_of_order_is_decided_in_this_method": false, "net_moment_μB_per_formula_unit": 2.96, "dimensions_of_bonding": 3, "is_polar": false, "nearest_neighbours_Å": {"Mn–Ru": 2.68, "Sc–Ru": 2.68}, "neighbours": {"Sc": "8 Ru at 2.68 Å, 4 Mn at 3.07 Å and 2 Sc at 3.14 Å", "Mn": "8 Ru at 2.68 Å, 4 Sc at 3.07 Å and 2 Mn at 3.14 Å", "Ru": "4 Sc at 2.68 Å, 4 Mn at 2.68 Å and 6 Ru (4 at 3.07 and 2 at 3.14 Å)"}, "lowest_mixture_of_other_formulas": [{"formula": "ScRu2", "space_group": "P6_3/mmc", "share_of_atoms": 0.5, "formation_energy_eV_per_atom": -0.404, "structure_is_from": "the Materials Project"}, {"formula": "Mn3Ru", "space_group": "P4/mmm", "share_of_atoms": 0.333, "formation_energy_eV_per_atom": -0.151, "structure_is_from": "our own calculations"}, {"formula": "ScRu", "space_group": "Pm-3m", "share_of_atoms": 0.167, "formation_energy_eV_per_atom": -0.559, "structure_is_from": "the Materials Project"}], "energy_above_that_mixture_meV_per_atom": 19}, "notes_on_the_results": {"notes": ["Another structure of this formula, one built by analogy with a form of ScVRu₂, in space group Fm-3m, lies 46 meV per atom above the crystal.", "The magnetic order is undecided, since the lowest states are too close to rank with confidence."]}, "run_times": {"relaxation_and_ground_state": ["The learned potential PET-OMat, first guess at the structure, which DFT may not use (4 atoms): 7 s on 4 vCPUs (Intel Xeon).", "r²SCAN single point, 12 runs (spin-polarised): from 6 s (4 atoms, 144 k-points) to 28 s (16 atoms, 196 k-points, light settings) on 4 vCPUs (AMD EPYC), summing to 2.7 min.", "r²SCAN single point, 4 runs (spin-polarised): from 11 s (16 atoms, 224 k-points, light settings) to 82 s (16 atoms, 1,024 k-points) on 16 vCPUs (AMD EPYC), summing to 2.2 min.", "r²SCAN relaxation (4 atoms, 576 k-points, spin-polarised, 5 steps): 14 s on 4 vCPUs (AMD EPYC).", "r²SCAN relaxation, 5 runs (spin-polarised): from 9 s (8 atoms, 7×7×7 k-mesh, 4 steps) to 35 s (16 atoms, 196 k-points, 5 steps) on 16 vCPUs (AMD EPYC), summing to 87 s.", "r²SCAN single point with band energies (4 atoms, 4,096 k-points, bands at 333 k-points, spin-polarised): 14 s on 16 vCPUs (AMD EPYC).", "Together these used 74 vCPU-minutes."]}}